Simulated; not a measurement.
{"title": "Infrared bands of the groups that end hydroxylated wurtzite ZnO(10-10), with 3.0 terminal OH, 3.0 bridging OH and 3.0 H₂O per nm²", "sort": "a face's ending", "surface": "hydroxylated wurtzite ZnO(10-10), with 3.0 terminal OH, 3.0 bridging OH and 3.0 H₂O per nm²", "series": [{"series": "faces that are ended with OH and H₂O", "what_changes": "the surface", "here": "hydroxylated wurtzite ZnO(10-10), with 3.0 terminal OH, 3.0 bridging OH and 3.0 H₂O per nm²"}], "method": {"structures": "The slab was cut from the bulk crystal, with 4 bilayers, of which the lowest 2 are held. Water was partly split on it, at places that were sought with the learned potential PET-MAD and ranked in r²SCAN+rVV10. Its back has the same ending, which is held too. r²SCAN+rVV10 in our DFT code relaxed the slab. The periodic cell is 12.90 by 10.39 Å at 90°, with about 10 Å of vacuum along z. For this record each method relaxed all but the 88 held atoms again, in that same cell, by our quasi-Newton optimiser on VASP's forces, to 0.015 eV/Å unless a doubt says otherwise.", "dft": "Plane-wave PAW DFT in VASP 6.6.1, with a cutoff of 520 eV, the Γ point alone, Gaussian smearing of 0.01 eV, a dipole correction, and no spin unless a note says so. A value is r²SCAN+rVV10's unless it names another method.", "vibrations": "Each method's force constants are from central differences of its forces, at ±0.03 Å, or ±0.015 Å for an H on C, N, O, F or another H. Only the atoms whose positions are listed move: the top's ending groups, and usually the atoms that hold them. The others are held in place, and atoms that a translation of the slab relates share their constants.", "bands": "A band gathers nearby modes with one assignment, and gives their summed intensity and their mean wavenumber, weighted by the intensities of r²SCAN+rVV10's modes. Another method's modes, and those with every moving H replaced by D, are matched by overlap, and left out where that is poor. Modes under 300 cm⁻¹ aren't given, nor the slab's own, nor most that are dark because like groups move out of phase. A band's coupling is the kinetic energy that the held neighbours would have as free masses, as a share of its own. It's stated from 4%, where the band is less sure, and the band is left out from 8%, or from 30% for a ligand's own motion. Some that are given still lie among the slab's own phonons, and would mix with them.", "assignments": "Our code makes the assignments, by each bond's share of the potential energy and the bends' kinetic energies. Shares are rough for bends, and for bonds in a ring or a bridge, so a name with a share under half is unsure too. “On” lists a group's bonded neighbours, and a dash says nothing of a bond's order. Symmetric and antisymmetric compare a bridge's bonds to like atoms, and otherwise the like bonds of the atom that is named first. A group is called hydrogen-bonded if its H points towards a C, N, O or F within 2.2 Å, and weakly so within 2.6 Å. Those limits are 2.3 and 2.9 Å for a heavier chalcogen or halogen, and 1.8 and 2.05 Å for a hydride. A force constant is the Cartesian one between the bond's two atoms, along the bond, and not a valence one.", "intensities": "An intensity is the usual double-harmonic one, per mole of cells, for only the named directions of the field. The normal one is from the slope of the whole cell's dipole, so it includes the slab's screening, and is that for a field in the vacuum. The in-plane one sums both directions, from PBEsol's Born charges by perturbation theory, with no dipole correction. These are rough on so few k-points, and what their sum misses zero by is taken off the slab's own heavy atoms. ", "anharmonicity": "“With anharmonicity” is an estimate for stretches of H, which takes each bond as a Morse oscillator whose exponent is from DFT's forces at ±0.06 Å, with one exponent for all of a carbon's H. It's rough for hydrogen-bonded groups."}, "known_errors": ["Against 27 measured bands of groups on oxides and nitrides, mostly as powders or films, r²SCAN+rVV10's wavenumbers (with anharmonicity for stretches of H, and otherwise harmonic) are a median 1.5% off, or 27 cm⁻¹, with 11 too high. 25 are within 6%, and the worst is 9% off. Of 24 differences of 20 cm⁻¹ or more between like bands, 19 have the right sign, and their median error is 60%. 2 more measured bands couldn't be matched with a calculated one. 1 hadn't finished, and couldn't turn the verdict. That missed our marks, which were a median of 2.5%, nine in ten within 6%, four signs in five, and differences to 50%.", "Intensities weren't checked on surfaces. In 21 measured bands of 8 small gases, r²SCAN+rVV10's are a median 18% off, and lie between 0.7 and 1.6 times the measured ones, which are themselves unsure by 10 to 20%.", "On 10 structures, letting one more shell of atoms move moved the bands above 1200 cm⁻¹ by a median of under 0.1% (at most 0.9%), and moved or split the lower ones by a median 0.7% (at most 7.4%). The former's intensities of over 10 km/mol changed by a median of under 1% (at most 87%).", "On 10 structures, a cutoff of 800 eV with finer grids (or on a metal a finer k-mesh and semicore shells) moved the bands above 1200 cm⁻¹ by a median 0.4% (at most 0.9%), and moved or split the lower ones by a median 0.2% (at most 2.1%). The former's intensities of over 10 km/mol changed by a median 3% (at most 25%).", "Wavenumbers are unscaled, and are for this one structure at rest, with its periodic images moving in phase. Overtones, Fermi resonances, line widths, temperature, other conformers and sites, and coupling to groups that are held are all left out."], "on_this_surface": {"moving_atoms": "Zn₈H₁₆O₁₂", "modes_given": "56 of 108", "bands": [{"assignment": "O–H stretch of OH on Zn", "at": "O164 O165 O166 O168", "modes": 4, "harmonic_per_cm": {"r²SCAN+rVV10": 3806, "rev-vdW-DF2": 3679, "PBEsol": 3711}, "with_anharmonicity_per_cm": 3618, "harmonic_with_D_per_cm": 2771, "normal_intensity_km_per_mol": {"r²SCAN+rVV10": 44, "rev-vdW-DF2": 42, "PBEsol": 53}, "in_plane_intensity_km_per_mol": {"PBEsol": 23}, "bond_Å": {"r²SCAN+rVV10": 0.961, "rev-vdW-DF2": 0.972, "PBEsol": 0.972}, "force_constant_eV_per_Å2": 50.0}, {"assignment": "O–H stretch of hydrogen-bonded OH on three Zn", "at": "O137 O138 O142 O143", "modes": 4, "harmonic_per_cm": {"r²SCAN+rVV10": 3162, "rev-vdW-DF2": 3001, "PBEsol": 2866}, "range_per_cm": [3158, 3168], "with_anharmonicity_per_cm": 2880, "harmonic_with_D_per_cm": 2307, "normal_intensity_km_per_mol": {"r²SCAN+rVV10": 450, "rev-vdW-DF2": 370, "PBEsol": 260}, "in_plane_intensity_km_per_mol": {"PBEsol": 5900}, "bond_Å": {"r²SCAN+rVV10": 0.997, "rev-vdW-DF2": 1.011, "PBEsol": 1.024}, "force_constant_eV_per_Å2": 35.0, "hydrogen_bond": "1.77 Å from H to O"}, {"assignment": "symmetric O–H stretch of hydrogen-bonded OH₂ on Zn", "at": "O161 O162 O163 O167", "modes": 4, "harmonic_per_cm": {"r²SCAN+rVV10": 3031, "rev-vdW-DF2": 2923, "PBEsol": 2778}, "range_per_cm": [3031, 3046], "with_anharmonicity_per_cm": 2721, "normal_intensity_km_per_mol": {"r²SCAN+rVV10": 69, "rev-vdW-DF2": 80, "PBEsol": 370}, "in_plane_intensity_km_per_mol": {"PBEsol": 9700}, "bond_Å": {"r²SCAN+rVV10": 1.004, "rev-vdW-DF2": 1.016, "PBEsol": 1.025}, "force_constant_eV_per_Å2": 32.2, "hydrogen_bond": "1.68 Å from H to O"}, {"assignment": "antisymmetric O–H stretch of hydrogen-bonded OH₂ on Zn", "at": "O161 O162 O163 O167", "modes": 4, "harmonic_per_cm": {"r²SCAN+rVV10": 2974, "rev-vdW-DF2": 2795, "PBEsol": 2649}, "range_per_cm": [2972, 2978], "with_anharmonicity_per_cm": 2658, "harmonic_with_D_per_cm": 2177, "normal_intensity_km_per_mol": {"r²SCAN+rVV10": 220, "rev-vdW-DF2": 260, "PBEsol": 200}, "in_plane_intensity_km_per_mol": {"PBEsol": 6000}, "bond_Å": {"r²SCAN+rVV10": 1.004, "rev-vdW-DF2": 1.019, "PBEsol": 1.029}, "force_constant_eV_per_Å2": 31.9, "hydrogen_bond": "1.68 Å from H to O"}, {"assignment": "scissor of OH₂ on Zn", "at": "O161 O162 O163 O167", "modes": 4, "harmonic_per_cm": {"r²SCAN+rVV10": 1689, "rev-vdW-DF2": 1641, "PBEsol": 1630}, "range_per_cm": [1689, 1693], "harmonic_with_D_per_cm": 1227, "normal_intensity_km_per_mol": {"r²SCAN+rVV10": 2.4, "rev-vdW-DF2": 2.1, "PBEsol": 3.1}, "in_plane_intensity_km_per_mol": {"PBEsol": 190}}, {"assignment": "bend of OH on three Zn", "at": "O137 O138 O142 O143", "modes": 4, "harmonic_per_cm": {"r²SCAN+rVV10": 1078, "rev-vdW-DF2": 1068, "PBEsol": 1122}, "range_per_cm": [1076, 1087], "harmonic_with_D_per_cm": 776, "normal_intensity_km_per_mol": {"r²SCAN+rVV10": 8.7, "rev-vdW-DF2": 5.6, "PBEsol": 0.5}, "in_plane_intensity_km_per_mol": {"PBEsol": 420}}, {"assignment": "wag of OH₂ on Zn", "at": "O161 O162 O163 O167", "share_percent": 59, "mixed_with": "rock of OH₂ on Zn (26%)", "modes": 4, "harmonic_per_cm": {"r²SCAN+rVV10": 1063, "rev-vdW-DF2": 1043, "PBEsol": 1090}, "range_per_cm": [1055, 1065], "harmonic_with_D_per_cm": 778, "normal_intensity_km_per_mol": {"r²SCAN+rVV10": 240, "rev-vdW-DF2": 240, "PBEsol": 240}, "in_plane_intensity_km_per_mol": {"PBEsol": 260}}, {"assignment": "rock of OH₂ on Zn", "at": "O161 O162 O163 O167", "share_percent": 61, "mixed_with": "wag of OH₂ on Zn (23%); bend of OH on three Zn (15%)", "modes": 4, "harmonic_per_cm": {"r²SCAN+rVV10": 1026, "rev-vdW-DF2": 1023, "PBEsol": 1071}, "range_per_cm": [1014, 1027], "harmonic_with_D_per_cm": 736, "normal_intensity_km_per_mol": {"r²SCAN+rVV10": 72, "rev-vdW-DF2": 24, "PBEsol": 13}, "in_plane_intensity_km_per_mol": {"PBEsol": 610}}, {"assignment": "bend of OH on three Zn", "at": "O137 O138 O142 O143", "share_percent": 76, "mixed_with": "wag of OH₂ on Zn (15%)", "modes": 4, "harmonic_per_cm": {"r²SCAN+rVV10": 1012, "rev-vdW-DF2": 1012, "PBEsol": 1049}, "range_per_cm": [1012, 1028], "harmonic_with_D_per_cm": 741, "normal_intensity_km_per_mol": {"r²SCAN+rVV10": 17, "rev-vdW-DF2": 14, "PBEsol": 8.8}, "in_plane_intensity_km_per_mol": {"PBEsol": 900}}, {"assignment": "torsion of OH₂ on Zn", "at": "O161 O162 O163 O167", "share_percent": 78, "mixed_with": "bend of OH on Zn (18%)", "modes": 4, "harmonic_per_cm": {"r²SCAN+rVV10": 809, "rev-vdW-DF2": 794, "PBEsol": 845}, "range_per_cm": [796, 809], "harmonic_with_D_per_cm": 582, "normal_intensity_km_per_mol": {"r²SCAN+rVV10": 20, "rev-vdW-DF2": 25, "PBEsol": 14}, "in_plane_intensity_km_per_mol": {"PBEsol": 5.4}}, {"assignment": "bend of OH on Zn", "at": "O164 O165 O166 O168", "mixed_with": "torsion of OH₂ on Zn (15%)", "modes": 4, "harmonic_per_cm": {"r²SCAN+rVV10": 717, "rev-vdW-DF2": 708, "PBEsol": 710}, "range_per_cm": [712, 730], "harmonic_with_D_per_cm": 536, "normal_intensity_km_per_mol": {"r²SCAN+rVV10": 13, "rev-vdW-DF2": 9.0, "PBEsol": 16}, "in_plane_intensity_km_per_mol": {"PBEsol": 310}}, {"assignment": "Zn–O stretch of OH on Zn", "at": "O164 O165 O166 O168", "modes": 4, "harmonic_per_cm": {"r²SCAN+rVV10": 482, "rev-vdW-DF2": 463, "PBEsol": 466}, "range_per_cm": [472, 482], "harmonic_with_D_per_cm": 465, "normal_intensity_km_per_mol": {"r²SCAN+rVV10": 45, "rev-vdW-DF2": 39, "PBEsol": 50}, "in_plane_intensity_km_per_mol": {"PBEsol": 210}, "bond_Å": {"r²SCAN+rVV10": 1.931, "rev-vdW-DF2": 1.946, "PBEsol": 1.946}, "force_constant_eV_per_Å2": 8.4}, {"assignment": "torsion of OH on Zn", "at": "O164 O165 O166 O168", "share_percent": 72, "modes": 4, "harmonic_per_cm": {"r²SCAN+rVV10": 455, "rev-vdW-DF2": 443, "PBEsol": 465}, "range_per_cm": [450, 465], "harmonic_with_D_per_cm": 344, "normal_intensity_km_per_mol": {"r²SCAN+rVV10": 12, "rev-vdW-DF2": 14, "PBEsol": 0.4}, "in_plane_intensity_km_per_mol": {"PBEsol": 200}}, {"assignment": "Zn–O stretch of OH₂ on Zn", "at": "O161 O162 O163 O167", "share_percent": 79, "mixed_with": "antisymmetric Zn–O stretch of OH on three Zn (16%)", "modes": 4, "harmonic_per_cm": {"r²SCAN+rVV10": 390, "rev-vdW-DF2": 374, "PBEsol": 395}, "range_per_cm": [388, 393], "harmonic_with_D_per_cm": 381, "normal_intensity_km_per_mol": {"r²SCAN+rVV10": 24, "rev-vdW-DF2": 23, "PBEsol": 19}, "in_plane_intensity_km_per_mol": {"PBEsol": 170}, "bond_Å": {"r²SCAN+rVV10": 2.022, "rev-vdW-DF2": 2.036, "PBEsol": 2.009}, "force_constant_eV_per_Å2": 4.5}], "strongest_left_out_for_their_coupling": ["antisymmetric Zn–O stretch of OH on three Zn", "symmetric Zn–O stretch of OH on three Zn"], "agreement": "rev-vdW-DF2's wavenumbers lie a mean 2.7% below r²SCAN+rVV10's, and it agrees on the order of 11 of 11 pairs of bands 20 to 200 cm⁻¹ apart. PBEsol's wavenumbers lie a mean 1.2% below r²SCAN+rVV10's, and it agrees on the order of 11 of 11 pairs of bands 20 to 200 cm⁻¹ apart.", "positions_Å": "O137 1.65 4.57 16.46; O138 1.65 -0.63 16.46; Zn139 4.84 2.69 16.48; Zn140 11.29 2.69 16.48; Zn141 4.84 -2.51 16.48; O142 8.10 -0.63 16.46; O143 8.10 4.57 16.46; Zn144 11.29 -2.51 16.48; Zn149 1.64 -2.64 16.52; Zn150 1.64 2.55 16.52; Zn151 8.09 -2.64 16.52; Zn152 8.09 2.55 16.52; H153 1.70 -0.07 17.29; H154 1.70 5.13 17.29; H155 8.15 -0.07 17.29; H156 8.15 5.12 17.28; H157 4.75 0.60 17.69; H158 11.20 0.60 17.69; H159 4.75 -4.59 17.69; H160 11.20 -4.59 17.69; O161 4.60 1.51 18.10; O162 4.60 -3.69 18.10; O163 11.05 1.51 18.10; O164 1.95 -3.72 18.10; O165 1.95 1.48 18.10; O166 8.40 1.48 18.10; O167 11.05 -3.69 18.10; O168 8.40 -3.72 18.09; H169 3.62 -3.68 18.29; H170 3.62 1.52 18.29; H171 10.07 1.52 18.29; H172 10.07 -3.67 18.29; H173 1.37 -3.55 18.85; H174 1.38 1.65 18.85; H175 7.83 1.65 18.85; H176 7.83 -3.55 18.85"}, "run_times": ["r²SCAN+rVV10 relaxation in VASP, after a rough warm-up in PBEsol (176 atoms): 10,872 s on 32 vCPUs (AMD EPYC).", "r²SCAN+rVV10 force constants and dipole derivatives by finite differences in VASP, after a rough warm-up in PBEsol, 9 runs (176 atoms): 4,795 to 11,769 s each on 32 vCPUs (AMD EPYC, Intel Xeon).", "rev-vdW-DF2 relaxation in VASP, after a rough warm-up in PBEsol (176 atoms): 3,378 s on 32 vCPUs (Intel Xeon).", "rev-vdW-DF2 force constants and dipole derivatives by finite differences in VASP, after a rough warm-up in PBEsol, 6 runs (176 atoms): 2,815 to 5,621 s each on 32 vCPUs (AMD EPYC, Intel Xeon).", "PBEsol relaxation in VASP, after a rough warm-up in PBEsol (176 atoms): 2,900 s on 32 vCPUs (AMD EPYC).", "PBEsol force constants and dipole derivatives by finite differences in VASP, after a rough warm-up in PBEsol, 6 runs (176 atoms): 1,431 to 4,838 s each on 32 vCPUs (AMD EPYC, Intel Xeon).", "PBEsol Born charges by perturbation theory in VASP, after a rough warm-up in PBEsol (176 atoms): 5,137 s on 32 vCPUs (Intel Xeon)."]}